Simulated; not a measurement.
{"material": "monolayer MoS₂ on Ti₂CCl₂", "family": "contacts to monolayer semiconductors", "design": {"channel": "MoS2", "contact": "Ti2CCl2", "face": null}, "system": "monolayer MoS₂ on Ti₂CCl₂", "channel": "MoS₂", "contact": "Ti₂CCl₂", "contact_structure": "chlorine-ended MXene", "contact_face": "(0001)", "method": "One unstrained sheet on a slab of the contact, relaxed in r²SCAN+rVV10 by our DFT code, with 0.1 eV of Gaussian smearing, from a structure that the learned potential PET-MAD had chosen and relaxed. The free sheet's HSE06 band edges, with spin–orbit shifts from r²SCAN in VASP, are placed by the electrostatic potential at the sheet's innermost atoms. The values are the cells' weighted mean.", "check_against_measurements": {"summary": "Against published spectra of 18 monolayers on clean conductors (such as those of Bruix et al.), hole barriers were 0.20 eV off (root mean square, and 0.64 at worst), and the change from one channel to another 0.13 eV off, while three monolayer transistors' electron barriers (Xing et al. and Liu et al.) were 0.16 to 0.63 eV under the calculated ones. The change from one contact to another is much less sure: in those spectra it was 0.23 eV off, no better than predicting no change (0.20), and in devices, mostly of thicker flakes that were calculated as one sheet, it was 0.34 eV off against 0.42, a gain that rests on one laboratory's series, with only 5 of 14 large calculated changes measured at half their size or more. One more measured contact gave no result, as its relaxation didn't settle. A later comparison, with one spectrum each of MoSSe, WSSe, PtTe₂, phosphorene, arsenene and PbI₂ (such as that of Sakano et al.), was worse: their hole barriers were 0.38 eV off (0.73 for phosphorene), and a change of channel 0.41 eV, against 0.73 for predicting none. Beyond those, only the dichalcogenides of Mo and W, PtSe₂, InSe and GaSe were compared. The other properties, the metallic compounds and most of the other contacts weren't.", "properties": {"electron barrier": {"bar": "missed, with an error of 0.23 eV in a change of contact in spectra, against 0.20 for predicting no change, though it met the bar in devices and, over all the spectra, for a change of channel", "least_change_taken_as_resolved": "0.45 eV"}, "hole barrier": {"bar": "missed, with an error of 0.23 eV in a change of contact in spectra, against 0.20 for predicting no change, though it met the bar in devices and, over all the spectra, for a change of channel", "least_change_taken_as_resolved": "0.45 eV"}}, "failed": {"a barrier's change between two contacts, against spectra": "an error in a change of 0.23 eV, against a bar of 0.40 and 0.20 for predicting no change, though it beat that against devices"}}, "limits": "This is an ideal, clean and static contact to an undoped sheet, unlike a metal that is evaporated straight onto one. The free sheet's edges are moved rigidly, which leaves out the contact's screening of the gap and the mixing of their states. Barriers read from transistors can be far lower. Only pure Fe, Co and Ni have spin, and no charge density wave is looked for. The sheet can shift one thin slab's work function by up to about 0.3 eV.", "definitions": "The electron barrier is the sheet's conduction edge less the Fermi level, and the hole barrier the Fermi level less its valence edge. The spacing is between the two facing planes of atoms. The work of separation parts the two without letting either relax.", "free_sheet": {"structure": "2H", "lattice_A": [3.172, 3.172], "ionisation_energy_eV": 6.305, "electron_affinity_eV": 4.228}, "values": {"electron_barrier_eV": 0.562, "hole_barrier_eV": 1.515, "work_function_of_slab_underside_eV": 4.625, "vacuum_level_change_on_adding_sheet_eV": 0.17, "rigid_work_of_separation_J_per_m2": 0.3, "spacing_between_outer_planes_A": 3.219}, "cells": [{"contact_thickness": "2 layers", "contact_strains": [-0.0133, -0.0133], "area_A2": 8.72, "weight": 0.67, "values": {"electron_barrier_eV": 0.503, "hole_barrier_eV": 1.575, "work_function_of_slab_underside_eV": 4.538, "vacuum_level_change_on_adding_sheet_eV": 0.198, "rigid_work_of_separation_J_per_m2": 0.319, "spacing_between_outer_planes_A": 3.153}, "largest_force_eV_per_A": 0.017, "structure_from_learned_potential": {"cell_A": [[3.172, 0.0, 0.0], [-1.586, 2.747, 0.0], [0.0, 0.0, 34.802]], "symbols": ["Mo", "S", "S", "Cl", "Ti", "C", "Ti", "Cl", "Cl", "Ti", "C", "Ti", "Cl"], "positions_A": [[0.004, 1.825, 26.246], [0.003, 3.658, 27.802], [0.005, 3.658, 24.689], [-0.0, -0.002, 21.412], [1.586, 0.916, 19.738], [-0.001, 1.831, 18.618], [-0.002, 0.001, 17.495], [1.586, 0.916, 15.822], [0.0, 0.0, 12.598], [1.586, 0.916, 10.92], [0.0, 1.832, 9.801], [0.0, 0.0, 8.677], [1.586, 0.916, 7.0]]}, "structure_after_dft": {"cell_A": [[3.172, 0.0, 0.0], [-1.586, 2.747, 0.0], [0.0, 0.0, 34.802]], "symbols": ["Mo", "S", "S", "Cl", "Ti", "C", "Ti", "Cl", "Cl", "Ti", "C", "Ti", "Cl"], "positions_A": [[0.004, 1.829, 26.076], [0.004, 3.661, 27.632], [0.004, 3.661, 24.521], [0.0, -0.0, 21.368], [1.586, 0.916, 19.684], [0.0, 1.832, 18.589], [0.0, 0.0, 17.494], [1.586, 0.916, 15.81], [0.0, 0.0, 12.699], [1.586, 0.916, 11.014], [0.0, 1.832, 9.919], [0.0, 0.0, 8.825], [1.586, 0.916, 7.138]]}}, {"contact_thickness": "2 layers", "contact_strains": [0.027, 0.027], "area_A2": 113.3, "weight": 0.33, "values": {"electron_barrier_eV": 0.683, "hole_barrier_eV": 1.395, "work_function_of_slab_underside_eV": 4.802, "vacuum_level_change_on_adding_sheet_eV": 0.114, "rigid_work_of_separation_J_per_m2": 0.261, "spacing_between_outer_planes_A": 3.354}, "largest_force_eV_per_A": 0.005, "structure_from_learned_potential": {"cell_A": [[-3.172, 10.989, 0.0], [-7.931, -8.242, 0.0], [0.0, 0.0, 34.605]], "symbols": ["Mo", "S", "S", "Mo", "S", "S", "Mo", "S", "S", "Mo", "S", "S", "Mo", "S", "S", "Mo", "S", "S", "Mo", "S", "S", "Mo", "S", "S", "Mo", "S", "S", "Mo", "S", "S", "Mo", "S", "S", "Mo", "S", "S", "Mo", "S", "S", "Cl", "Cl", "Cl", "Cl", "Cl", "Cl", "Cl", "Cl", "Cl", "Cl", "Cl", "Cl", "Ti", "Ti", "Ti", "Ti", "Ti", "Ti", "Ti", "Ti", "Ti", "Ti", "Ti", "Ti", "C", "C", "C", "C", "C", "C", "C", "C", "C", "C", "C", "C", "Ti", "Ti", "Ti", "Ti", "Ti", "Ti", "Ti", "Ti", "Ti", "Ti", "Ti", "Ti", "Cl", "Cl", "Cl", "Cl", "Cl", "Cl", "Cl", "Cl", "Cl", "Cl", "Cl", "Cl", "Cl", "Cl", "Cl", "Cl", "Cl", "Cl", "Cl", "Cl", "Cl", "Cl", "Cl", "Cl", "Ti", "Ti", "Ti", "Ti", "Ti", "Ti", "Ti", "Ti", "Ti", "Ti", "Ti", "Ti", "C", "C", "C", "C", "C", "C", "C", "C", "C", "C", "C", "C", "Ti", "Ti", "Ti", "Ti", "Ti", "Ti", "Ti", "Ti", "Ti", "Ti", "Ti", "Ti", "Cl", "Cl", "Cl", "Cl", "Cl", "Cl", "Cl", "Cl", "Cl", "Cl", "Cl", "Cl"], "positions_A": [[-16.161, -4.082, 26.041], [-16.163, -2.252, 27.598], [-16.166, -2.252, 24.485], [-17.752, -1.338, 26.045], [-17.748, 0.494, 27.606], [-17.754, 0.494, 24.497], [-19.336, 1.413, 26.053], [-19.333, 3.249, 27.605], [-19.327, 3.244, 24.497], [-14.579, -1.335, 26.041], [-14.575, 0.496, 27.598], [-14.578, 0.495, 24.485], [-16.163, 1.409, 26.046], [-16.159, 3.244, 27.6], [-16.16, 3.238, 24.488], [-17.744, 4.16, 26.046], [-17.747, 5.994, 27.598], [-17.743, 5.99, 24.485], [-12.99, 1.414, 26.039], [-12.991, 3.245, 27.595], [-12.99, 3.246, 24.481], [-14.576, 4.16, 26.04], [-14.579, 5.992, 27.597], [-14.577, 5.996, 24.484], [-16.163, 6.91, 26.041], [-16.166, 8.741, 27.598], [-16.162, 8.746, 24.484], [-9.815, 1.416, 26.045], [-9.819, 3.248, 27.597], [-9.813, 3.246, 24.484], [-11.405, 4.161, 26.039], [-11.409, 5.99, 27.599], [-11.411, 5.996, 24.486], [-12.994, 6.91, 26.044], [-12.996, 8.74, 27.605], [-12.992, 8.749, 24.495], [-14.579, 9.66, 26.045], [-14.578, 11.492, 27.599], [-14.57, 11.494, 24.487], [-0.004, -0.005, 21.088], [-1.579, 5.485, 21.079], [-2.374, 2.287, 21.089], [-3.173, -0.912, 21.089], [-3.961, -4.119, 21.088], [-3.967, 7.775, 21.086], [-4.758, 4.573, 21.089], [-5.557, 1.379, 21.085], [-6.34, -1.824, 21.078], [-7.13, -5.037, 21.086], [-7.936, 3.663, 21.089], [-8.733, 0.454, 21.077], [-6.608, -6.868, 19.448], [-8.193, -1.374, 19.443], [-1.053, 3.661, 19.446], [-1.849, 0.458, 19.448], [-2.642, -2.746, 19.448], [-2.646, 9.157, 19.446], [-3.436, 5.95, 19.447], [-4.228, 2.748, 19.448], [-5.02, -0.454, 19.446], [-5.812, -3.662, 19.447], [-6.607, 5.037, 19.45], [-7.402, 1.834, 19.447], [-0.528, 1.83, 18.353], [-2.116, 7.324, 18.352], [-2.908, 4.119, 18.353], [-3.701, 0.916, 18.353], [-4.494, -2.29, 18.353], [-1.323, -1.374, 18.353], [-5.288, 6.409, 18.354], [-6.081, 3.205, 18.353], [-6.874, 0.0, 18.352], [-7.666, -3.207, 18.352], [-5.287, -5.496, 18.353], [-9.254, 2.289, 18.353], [-0.002, 0.001, 17.259], [-1.588, 5.494, 17.258], [-2.38, 2.29, 17.259], [-3.173, -0.915, 17.259], [-3.966, -4.12, 17.259], [-3.967, 7.784, 17.258], [-4.76, 4.579, 17.259], [-5.553, 1.375, 17.258], [-6.345, -1.831, 17.258], [-7.138, -5.036, 17.258], [-7.932, 3.664, 17.259], [-8.726, 0.459, 17.258], [-6.609, -6.868, 15.624], [-8.195, -1.374, 15.624], [-1.057, 3.663, 15.624], [-1.85, 0.458, 15.624], [-2.644, -2.747, 15.624], [-2.644, 9.158, 15.624], [-3.437, 5.952, 15.624], [-4.23, 2.747, 15.624], [-5.023, -0.458, 15.624], [-5.816, -3.663, 15.624], [-6.609, 5.037, 15.624], [-7.402, 1.832, 15.624], [0.0, 0.0, 12.469], [-1.586, 5.495, 12.469], [-2.379, 2.289, 12.469], [-3.172, -0.916, 12.469], [-3.965, -4.121, 12.469], [-3.965, 7.784, 12.469], [-4.758, 4.579, 12.469], [-5.552, 1.374, 12.469], [-6.345, -1.832, 12.469], [-7.138, -5.037, 12.469], [-7.931, 3.663, 12.469], [-8.724, 0.458, 12.469], [-6.609, -6.868, 10.828], [-8.195, -1.374, 10.828], [-1.057, 3.663, 10.828], [-1.85, 0.458, 10.828], [-2.644, -2.747, 10.828], [-2.644, 9.158, 10.828], [-3.437, 5.952, 10.828], [-4.23, 2.747, 10.828], [-5.023, -0.458, 10.828], [-5.816, -3.663, 10.828], [-6.609, 5.037, 10.828], [-7.402, 1.832, 10.828], [-0.529, 1.832, 9.736], [-2.115, 7.326, 9.736], [-2.908, 4.121, 9.736], [-3.701, 0.916, 9.736], [-4.494, -2.289, 9.736], [-1.322, -1.374, 9.736], [-5.287, 6.41, 9.736], [-6.08, 3.205, 9.736], [-6.873, 0.0, 9.736], [-7.666, -3.205, 9.736], [-5.287, -5.495, 9.736], [-9.252, 2.289, 9.736], [0.0, 0.0, 8.64], [-1.586, 5.495, 8.64], [-2.379, 2.289, 8.64], [-3.172, -0.916, 8.64], [-3.965, -4.121, 8.64], [-3.965, 7.784, 8.64], [-4.758, 4.579, 8.64], [-5.552, 1.374, 8.64], [-6.345, -1.832, 8.64], [-7.138, -5.037, 8.64], [-7.931, 3.663, 8.64], [-8.724, 0.458, 8.64], [-6.609, -6.868, 7.0], [-8.195, -1.374, 7.0], [-1.057, 3.663, 7.0], [-1.85, 0.458, 7.0], [-2.644, -2.747, 7.0], [-2.644, 9.158, 7.0], [-3.437, 5.952, 7.0], [-4.23, 2.747, 7.0], [-5.023, -0.458, 7.0], [-5.816, -3.663, 7.0], [-6.609, 5.037, 7.0], [-7.402, 1.832, 7.0]]}, "structure_after_dft": {"cell_A": [[-3.172, 10.989, 0.0], [-7.931, -8.242, 0.0], [0.0, 0.0, 34.605]], "symbols": ["Mo", "S", "S", "Mo", "S", "S", "Mo", "S", "S", "Mo", "S", "S", "Mo", "S", "S", "Mo", "S", "S", "Mo", "S", "S", "Mo", "S", "S", "Mo", "S", "S", "Mo", "S", "S", "Mo", "S", "S", "Mo", "S", "S", "Mo", "S", "S", "Cl", "Cl", "Cl", "Cl", "Cl", "Cl", "Cl", "Cl", "Cl", "Cl", "Cl", "Cl", "Ti", "Ti", "Ti", "Ti", "Ti", "Ti", "Ti", "Ti", "Ti", "Ti", "Ti", "Ti", "C", "C", "C", "C", "C", "C", "C", "C", "C", "C", "C", "C", "Ti", "Ti", "Ti", "Ti", "Ti", "Ti", "Ti", "Ti", "Ti", "Ti", "Ti", "Ti", "Cl", "Cl", "Cl", "Cl", "Cl", "Cl", "Cl", "Cl", "Cl", "Cl", "Cl", "Cl", "Cl", "Cl", "Cl", "Cl", "Cl", "Cl", "Cl", "Cl", "Cl", "Cl", "Cl", "Cl", "Ti", "Ti", "Ti", "Ti", "Ti", "Ti", "Ti", "Ti", "Ti", "Ti", "Ti", "Ti", "C", "C", "C", "C", "C", "C", "C", "C", "C", "C", "C", "C", "Ti", "Ti", "Ti", "Ti", "Ti", "Ti", "Ti", "Ti", "Ti", "Ti", "Ti", "Ti", "Cl", "Cl", "Cl", "Cl", "Cl", "Cl", "Cl", "Cl", "Cl", "Cl", "Cl", "Cl"], "positions_A": [[-16.16, -4.082, 25.954], [-16.162, -2.252, 27.511], [-16.167, -2.251, 24.398], [-17.752, -1.337, 25.96], [-17.747, 0.493, 27.521], [-17.755, 0.494, 24.414], [-19.335, 1.414, 25.97], [-19.332, 3.25, 27.521], [-19.327, 3.243, 24.415], [-14.578, -1.334, 25.954], [-14.573, 0.496, 27.51], [-14.58, 0.495, 24.398], [-16.162, 1.41, 25.961], [-16.156, 3.244, 27.514], [-16.161, 3.238, 24.403], [-17.743, 4.161, 25.962], [-17.745, 5.996, 27.512], [-17.743, 5.989, 24.398], [-12.99, 1.415, 25.952], [-12.99, 3.246, 27.506], [-12.99, 3.245, 24.391], [-14.575, 4.161, 25.952], [-14.579, 5.992, 27.51], [-14.577, 5.997, 24.396], [-16.162, 6.911, 25.954], [-16.165, 8.741, 27.511], [-16.162, 8.746, 24.397], [-9.815, 1.417, 25.96], [-9.817, 3.25, 27.51], [-9.813, 3.245, 24.397], [-11.404, 4.161, 25.951], [-11.408, 5.989, 27.512], [-11.411, 5.996, 24.401], [-12.993, 6.911, 25.959], [-12.996, 8.741, 27.52], [-12.991, 8.749, 24.413], [-14.578, 9.661, 25.96], [-14.578, 11.494, 27.513], [-14.57, 11.493, 24.402], [-0.005, -0.003, 21.052], [-1.579, 5.487, 21.038], [-2.375, 2.288, 21.052], [-3.173, -0.91, 21.051], [-3.961, -4.117, 21.053], [-3.967, 7.776, 21.048], [-4.758, 4.574, 21.053], [-5.558, 1.38, 21.046], [-6.341, -1.823, 21.037], [-7.13, -5.035, 21.048], [-7.937, 3.665, 21.052], [-8.733, 0.456, 21.037], [-6.609, -6.868, 19.404], [-8.195, -1.374, 19.397], [-1.055, 3.662, 19.401], [-1.851, 0.458, 19.404], [-2.644, -2.747, 19.404], [-2.646, 9.156, 19.401], [-3.437, 5.95, 19.402], [-4.23, 2.748, 19.404], [-5.022, -0.455, 19.401], [-5.814, -3.662, 19.402], [-6.609, 5.037, 19.406], [-7.404, 1.833, 19.401], [-0.528, 1.83, 18.334], [-2.116, 7.325, 18.331], [-2.907, 4.12, 18.333], [-3.7, 0.917, 18.334], [-4.493, -2.288, 18.333], [-1.323, -1.374, 18.334], [-5.288, 6.41, 18.334], [-6.08, 3.206, 18.334], [-6.873, 0.002, 18.331], [-7.665, -3.206, 18.331], [-5.286, -5.495, 18.334], [-9.254, 2.29, 18.333], [-0.0, 0.0, 17.265], [-1.586, 5.494, 17.263], [-2.379, 2.289, 17.265], [-3.172, -0.915, 17.265], [-3.965, -4.121, 17.266], [-3.966, 7.783, 17.265], [-4.759, 4.578, 17.266], [-5.552, 1.375, 17.264], [-6.344, -1.831, 17.263], [-7.136, -5.037, 17.265], [-7.931, 3.664, 17.265], [-8.725, 0.458, 17.263], [-6.609, -6.868, 15.619], [-8.195, -1.374, 15.619], [-1.057, 3.663, 15.619], [-1.85, 0.458, 15.619], [-2.644, -2.747, 15.619], [-2.644, 9.158, 15.619], [-3.437, 5.952, 15.619], [-4.23, 2.747, 15.619], [-5.023, -0.458, 15.619], [-5.816, -3.663, 15.619], [-6.609, 5.037, 15.619], [-7.402, 1.832, 15.619], [0.0, 0.0, 12.524], [-1.586, 5.495, 12.524], [-2.379, 2.289, 12.524], [-3.172, -0.916, 12.524], [-3.965, -4.121, 12.524], [-3.965, 7.784, 12.524], [-4.758, 4.579, 12.524], [-5.552, 1.374, 12.524], [-6.345, -1.832, 12.524], [-7.138, -5.037, 12.524], [-7.931, 3.663, 12.524], [-8.724, 0.458, 12.524], [-6.609, -6.868, 10.878], [-8.195, -1.374, 10.878], [-1.057, 3.663, 10.878], [-1.85, 0.458, 10.878], [-2.644, -2.747, 10.878], [-2.644, 9.158, 10.878], [-3.437, 5.952, 10.878], [-4.23, 2.747, 10.878], [-5.023, -0.458, 10.878], [-5.816, -3.663, 10.878], [-6.609, 5.037, 10.878], [-7.402, 1.832, 10.878], [-0.529, 1.832, 9.81], [-2.115, 7.326, 9.81], [-2.908, 4.121, 9.81], [-3.701, 0.916, 9.81], [-4.494, -2.289, 9.81], [-1.322, -1.374, 9.81], [-5.287, 6.41, 9.81], [-6.08, 3.205, 9.81], [-6.873, 0.0, 9.81], [-7.666, -3.205, 9.81], [-5.287, -5.495, 9.81], [-9.252, 2.289, 9.81], [0.0, 0.0, 8.741], [-1.586, 5.495, 8.741], [-2.379, 2.289, 8.741], [-3.172, -0.916, 8.741], [-3.965, -4.121, 8.741], [-3.965, 7.784, 8.741], [-4.758, 4.579, 8.741], [-5.552, 1.374, 8.741], [-6.345, -1.832, 8.741], [-7.138, -5.037, 8.741], [-7.931, 3.663, 8.741], [-8.724, 0.458, 8.741], [-6.609, -6.868, 7.094], [-8.195, -1.374, 7.094], [-1.057, 3.663, 7.094], [-1.85, 0.458, 7.094], [-2.644, -2.747, 7.094], [-2.644, 9.158, 7.094], [-3.437, 5.952, 7.094], [-4.23, 2.747, 7.094], [-5.023, -0.458, 7.094], [-5.816, -3.663, 7.094], [-6.609, 5.037, 7.094], [-7.402, 1.832, 7.094]]}}], "run_times": ["starting structure from the learned potential PET-MAD, 2 runs (13 to 159 atoms): 22 to 35 s each on 16 vCPUs (AMD EPYC).", "r²SCAN+rVV10 relaxation in our DFT code (13 atoms): 43 s on 16 vCPUs (AMD EPYC).", "r²SCAN+rVV10 single point in our DFT code (13 atoms): 20 s on 16 vCPUs (AMD EPYC).", "r²SCAN+rVV10 single points on the whole and its two parts in our DFT code (13 atoms): 23 s on 16 vCPUs (Intel Xeon).", "r²SCAN+rVV10 relaxation in our DFT code (159 atoms): 617 s on 60 vCPUs (AMD EPYC).", "r²SCAN+rVV10 single point in our DFT code (159 atoms): 381 s on 60 vCPUs (AMD EPYC).", "r²SCAN+rVV10 single points on the whole and its two parts in our DFT code (159 atoms): 195 s on 60 vCPUs (AMD EPYC)."]}